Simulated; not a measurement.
{"material": "amorphous Hf₆₇La₃₃ oxynitride with 36% N", "nominal_atomic_percent": {"Hf": 26.22, "La": 12.92, "N": 21.91, "O": 38.95}, "how_its_cells_were_made": "The learned potential PET-MAD-S 1.6 cooled 6 melts of about 99 atoms (starting temperature 4300 to 4500 K) at 96 to 99 K/ps, with its pressure corrected to DFT's, to 45% of their starting temperature, and then to 300 K in a few ps. VASP, in r²SCAN+rVV10 without spin, then relaxed each glass's atoms and volume at 0 K. Springs kept the hot anions from pairing. So fast a quench leaves more disorder than a real glass has, and the composition may really crystallise or unmix.", "cell": "Number 4 of 6. One cell's values scatter about the glass's.", "atoms_in_the_cell": {"Hf": 27, "La": 13, "N": 23, "O": 39}, "structure": {"method": "A learned potential's quench, last relaxed in r²SCAN+rVV10 by our DFT code.", "cubic_cell_side_angstrom": 11.363, "positions_angstrom": {"Hf": [[3.41, 11.13, 0.46], [0.46, 10.26, 11.3], [6.79, 9.43, 0.04], [10.39, 0.67, 6.85], [11.32, 3.21, 4.08], [1.52, 8.83, 8.08], [6.38, 0.15, 2.17], [4.95, 1.11, 5.29], [10.03, 7.61, 0.4], [0.11, 5.32, 9.65], [5.53, 7.78, 8.34], [2.04, 7.65, 10.91], [6.35, 2.28, 0.1], [1.07, 9.03, 2.76], [5.21, 5.44, 0.72], [1.41, 0.38, 8.85], [0.96, 1.48, 1.52], [3.5, 2.89, 2.73], [3.1, 5.99, 7.94], [9.37, 4.04, 6.5], [1.86, 5.49, 1.76], [9.37, 8.61, 8.87], [4.22, 8.25, 1.84], [9.97, 8.99, 5.72], [7.59, 6.54, 6.14], [3.99, 8.62, 5.51], [1.45, 11.21, 4.96]], "La": [[7.04, 3.25, 3.45], [0.49, 6.36, 5.04], [2.87, 2.95, 10.44], [1.98, 2.97, 6.67], [7.34, 7.66, 3.05], [4.51, 10.95, 8.49], [9.64, 1.87, 10.13], [9.67, 11.33, 2.61], [7.38, 10.72, 6.02], [4.42, 5.49, 4.73], [9.62, 4.28, 1.57], [5.71, 3.47, 8.05], [8.21, 5.24, 9.53]], "N": [[10.28, 4.01, 10.8], [2.29, 9.32, 0.99], [0.93, 10.68, 7.0], [11.23, 1.57, 8.47], [4.82, 7.93, 3.74], [0.57, 6.4, 0.31], [10.71, 2.26, 2.44], [3.87, 4.38, 6.93], [7.51, 4.73, 7.24], [1.55, 6.97, 9.03], [2.31, 9.93, 9.7], [4.23, 4.81, 2.37], [1.98, 3.38, 1.3], [10.88, 9.14, 1.39], [8.59, 8.8, 10.73], [0.75, 11.11, 3.0], [3.37, 6.53, 0.47], [1.59, 0.82, 10.98], [3.69, 8.55, 7.74], [5.97, 7.51, 0.92], [6.58, 0.65, 4.16], [8.06, 8.53, 5.34], [4.98, 10.15, 1.37]], "O": [[6.84, 5.68, 4.39], [5.92, 9.4, 9.52], [0.09, 4.22, 5.98], [8.93, 2.01, 6.85], [4.94, 10.38, 5.98], [5.29, 2.03, 1.89], [8.98, 6.59, 1.65], [4.92, 2.97, 4.5], [11.15, 9.41, 9.64], [6.88, 0.2, 11.36], [5.71, 1.3, 7.1], [10.1, 4.67, 8.28], [7.67, 9.92, 2.06], [7.47, 2.87, 9.86], [0.22, 1.55, 5.38], [2.67, 6.81, 6.05], [2.94, 1.49, 8.33], [1.81, 4.41, 8.83], [2.97, 1.03, 5.14], [4.85, 6.1, 9.06], [5.02, 3.84, 10.73], [9.27, 3.56, 4.45], [9.73, 10.9, 5.09], [7.68, 7.49, 8.14], [9.24, 10.3, 7.59], [10.58, 0.4, 0.45], [9.49, 6.07, 5.74], [2.13, 3.47, 4.19], [11.02, 8.39, 4.18], [2.34, 9.42, 4.62], [10.01, 6.83, 9.74], [10.95, 8.09, 7.24], [6.98, 4.27, 1.07], [4.53, 1.08, 10.62], [0.14, 5.01, 3.04], [5.56, 7.24, 6.38], [1.99, 7.1, 3.03], [2.96, 0.97, 2.02], [7.84, 1.75, 1.7]]}}, "density": {"method": "The volume that VASP's r²SCAN+rVV10 gave after the learned potential's quench.", "known_error": "It was 4% from the measured density (root mean square) in 45 oxide glasses and dense films.", "g_per_cm3": 8.57}, "thermal_conductivity": {"method": "Calculated by the harmonic theory of Allen and Feldman, in r²SCAN+rVV10 without spin, by our plane-wave PAW DFT code. That relaxed the cell's atoms again at its volume, to 0.003 eV/Å, and found its force constants by perturbation theory, at 500 eV and Γ. They were interpolated to 4×4×4 wavevectors, with the long-ranged forces of the Born charges. A mode's diffusivity sums its couplings to the others by the heat flux, and we gave that sum's delta function a Gaussian's standard deviation of 0.94 meV, which is four spacings of the lower half of the modes. The modes have Bose–Einstein statistics, and the structure is frozen at every temperature. Anharmonicity, the long free paths of sound waves, any electrons' heat and a film's interfaces are left out.", "known_error": "It usually reads low, and it failed its check on films. For about 55 bulk oxide glasses at room temperature, it gave a median 0.8 of the measured value, and 0.65 to 1.1 for eight in ten. About a quarter of those were measured as diffusivities, which we multiplied by our own heat capacities. For 19 oxide and nitride films the median was 0.8 too, but that range was 0.5 to 1.6, and it predicted the changes between one laboratory's films no better than assuming none. In–Zn and In–Ga–Zn oxides read 0.45 to 0.75, and no oxide of Hf or Zr could be checked. Other temperatures are nearly unchecked, and the cold values can be much lower still, as Si₃N₄'s was at 100 K.", "at_300_k_w_per_m_k": 0.764, "along_x_y_and_z_at_300_k_w_per_m_k": [0.747, 0.811, 0.735], "by_temperature_w_per_m_k": {"100 K": 0.413, "150 K": 0.548, "200 K": 0.647, "250 K": 0.716, "300 K": 0.764, "400 K": 0.823, "500 K": 0.855, "600 K": 0.874}}, "dielectric_response": {"method": "Perturbation theory in r²SCAN+rVV10 by our DFT code, on a shifted 2×2×2 mesh, with the ions' part from the harmonic modes at Γ. One soft mode can dominate that part in a cell.", "known_error": "These weren't themselves checked against measurements. In 356 oxide cells both constants were a median 2% above those of a method in VASP, whose static constant erred by about 25% against measured oxides. That one was 1.6 to 1.8 times too high for five of nine films with much La or Zr, and only 0.4 to 0.6 of the four highest measured constants, those of Nb₂O₅, SrTa₂O₆, LaLuO₃ and a bismuth borate.", "electronic_dielectric_constant": 5.51, "static_dielectric_constant": 28.4, "mean_born_charges_e": {"Hf": 4.69, "La": 4.26, "N": -3.33, "O": -2.71}}, "run_times": ["r²SCAN+rVV10 relaxation, perturbation theory with a field and Allen–Feldman sums in our DFT code (102 atoms): 1,112 s on 16 vCPUs (AMD EPYC)."]}